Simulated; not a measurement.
{"property": "binding of a point defect to a dislocation", "host": "AlAs", "host_structure": "zinc-blende", "dislocation": "90° Shockley partial", "burgers_vector": "1/6⟨112⟩, 2.32 Å long", "line": "⟨110⟩", "glide_plane": "{111}", "core": "As core", "form": "glide set, with the double-period reconstruction", "defect": "Si in place of Al", "series": ["Substitutes for Al, and its vacancy, at the 90° Shockley partial (As core; double period) in AlAs, by defect", "Si in place of Al at the dislocations of AlAs, by dislocation"], "definition": "The defect's energy in the perfect crystal less that at its best place found at the core, each over the same cell without it, so that a positive value means attraction. The defect is defined by the atoms added and removed, and may take any shape. The main value has the Fermi level at the middle of each method's own gap, and on each side the charge that HSE06 makes stable there, among those found. The cores' own bands keep their filling.", "cell": "A periodic cell of 576 atoms, 16.1 Å long along the line, has two straight dislocations of opposite sign, joined by a ribbon of intrinsic stacking fault. Each lies 20 Å from the nearest other, and the cell was strained to cancel its mean stress, except along the line. The two cores are chemically unlike, and can carry opposite charges, which shifts each one's electrostatic potential. One dislocation takes the defect.", "method": "Plane-wave PAW DFT in our DFT code, at 0 K, with no vibrations or spin–orbit coupling. Every run has a cutoff of 330 eV (the middle of its fade, and below the program's default for many elements), with our DFT code's larger frozen core for As, and Gaussian smearing of 0.01 eV. r²SCAN relaxed the structures, at its own lattice. The values in HSE06 and a dielectric-dependent r²SCAN hybrid (12.1% exact exchange, which is 1/ε∞ in r²SCAN) are single points on those. Each supercell's energy follows our DFT code's search for lower electronic states, magnetic ones included. The reference is a perfect supercell of 576 atoms with the same length along the line. Forces are under 0.02 eV/Å, at the k-point (¼, ¼, ¼). Charged cells have Kumagai and Oba's correction, with r²SCAN's static permittivity (a mean of 10.3), and the two cells are aligned by the potential at the atoms farthest from the cores. A charge counts only where our own test finds its carriers bound to the defect, and not spread through the cell or along a core. A carrier that only a hybrid's own relaxation would trap is missed.", "search": "At the core the learned potential PET-MAD made 65 relaxations, from unlike sites and from random leaps. At each charge of the main search another learned potential relaxed 45 starts. DFT relaxed 71 structures: the lowest of those and some sites picked for their strain or bonding, and at other charges its own lowest and some with a bond opened, and some in or beside the form in which the clean core traps a pair of carriers, and some from forms that were found for like defects or in other cells. The perfect crystal was searched likewise, with 10 in DFT.", "known_errors": "This kind of calculation missed its small check against measurements. In Si, r²SCAN binds neutral O 44% and neutral B 90% more strongly than measured, and neutral Au 53% more weakly, though measurements average over sites. A weaker check of sites, mostly against images of nitride alloys, passed with 9 of 10: in eight cases in GaN, AlN and diamond (four from one experiment) r²SCAN puts the solute on the observed side of the core, as its size alone would, and in GaN it picks the dislocation that gathers more Al, but not the one that gathers more Mg. Binding energies in other hosts, and the charge levels, are unchecked. In 15 repeats, a cell with 1.8 times the atoms changed r²SCAN's binding by 0.025 eV (3%) on average, and by up to 0.08 eV (20%) for a charged dopant in GaAs. In 5, a longer line changed it by 0.016 eV (1%) on average. In 29 random cases, two searches from different seeds, one twice as wide and neither with exchanges of atoms, gave main values within 0.05 eV in 25. For a vacancy and an interstitial in SiC they differed by 0.6 and 0.7 eV (19 and 66%). In 6 cases the energy at some charge differed by over 0.1 eV, so the other charges and the levels are less sure. On 67 bindings in 14 semiconductors, r²SCAN in VASP differed by 0.024 eV (2%) on average, and at most by 0.18 eV (43%), for Cu in InP. That leaves out five in which VASP ended in another spin state, and those in which it gave no value. In 58 tests of r²SCAN, PBEsol and RPBE on small cells, these settings gave forces within 0.5% of those at 600 eV with the default cores.", "doubts": ["A charged defect's binding here includes the electrostatic potential of a charged line, which depends on the distance to the other core, and in a real crystal on its screening.", "Some of these results are doubtful; see the notes after them."], "charge": {"at_the_core": -1, "in_the_perfect_crystal": 1}, "binding_energy_eV": {"r²SCAN": 0.51, "HSE06": 0.25, "dielectric-dependent r²SCAN hybrid": 0.43}, "by_charge": {"+1": {"r²SCAN at the core": "4 As at 2.35–2.38 Å, 0.0 μB", "r²SCAN in the perfect crystal": "4 As at 2.39–2.40 Å, 0.0 μB", "binding_eV": {"r²SCAN": 0.02, "HSE06": 0.02}}, "0": {"r²SCAN at the core": "4 As at 2.36–2.39 Å, 1.0 μB", "r²SCAN in the perfect crystal": "leaves electrons in a band"}, "−1": {"r²SCAN at the core": "4 As at 2.34–2.45 Å, 0.0 μB", "r²SCAN in the perfect crystal": "3 As + 3 Al at 2.40–2.96 Å, 0.0 μB, and metastable, as freeing carriers to a band gains 0.19 eV"}, "−2": {"r²SCAN at the core": "4 As at 2.34–2.45 Å, 1.0 μB, but not stable while the clean core is neutral, so the core itself may hold these carriers", "r²SCAN in the perfect crystal": "not calculated"}, "−3": {"r²SCAN at the core": "4 As at 2.31–2.39 Å, 0.0 μB, but not stable while the clean core is neutral, so the core itself may hold these carriers", "r²SCAN in the perfect crystal": "leaves electrons in a band"}}, "charge_levels": {"about": "Transitions between the charges that count, in eV above the perfect crystal's valence edge, so with no shallow, hydrogen-like ones. HSE06 has only the charges that r²SCAN makes stable, or nearly so, in or near its gap, at the core or in the crystal. The core's are given only within the window in which the clean core stays neutral, as judged by the clean array's bands and by opening a bond to trap two carriers. Here it's narrowed by a deeper trap, which separate runs found by relaxing a guest's charged form without the guest.", "r²SCAN": {"crystal's_gap": 1.81, "in_the_perfect_crystal": "none found", "window": [0.78, 0.96], "at_the_core": "none found", "binding_eV_with_the_Fermi_level_at_the_window's_ends": [0.26, 0.63]}, "HSE06": {"crystal's_gap": 2.09, "in_the_perfect_crystal": "none found", "window": [0.77, 1.23], "at_the_core": {"+1/−1": 0.93}, "binding_eV_with_the_Fermi_level_at_the_window's_ends": [0.02]}}, "by_place": {"about": "r²SCAN's binding at each unlike place that it relaxed, with the charge +1 there and in the perfect crystal. It leaves out 3 where the defect didn't hold that charge or the other dislocation changed, which may be lower.", "columns": ["x from the core's middle (Å)", "y", "the clean site's volume (% over the crystal's)", "nearest atoms", "binding (eV)"], "rows": [[-11.3, -9.3, 0.0, "4 As at 2.39–2.40 Å", 0.02, "between the dislocations"], [-2.1, -6.2, -3.6, "4 As at 2.35–2.38 Å", 0.02], [-3.1, -2.9, -3.6, "4 As at 2.35–2.40 Å", -0.1], [3.5, -2.9, -2.1, "4 As at 2.35–2.41 Å", -0.11], [4.3, 0.6, -2.3, "4 As at 2.36–2.43 Å", -0.24], [1.0, 0.6, 2.5, "4 As at 2.38–2.47 Å", -0.53]]}, "structures_in_r²SCAN": {"about": "Of the main states. Atoms are given in Å from the guest, with z along the line, and at the core y normal to {111}. The crystal's nearest neighbours are 2.46 Å apart. A Löwdin charge depends on its basis, and suits only a comparison of the two places.", "clean_core": {"period_ang": 8.03, "in_8.03_ang_of_line": {"rings_of_3_4_5_or_7_atoms": {"5": 4, "7": 8}, "atoms_without_their_four_usual_neighbours": {"As bonded to 3 Al and 1 As": 4}}, "shortest_and_longest_bonds_ang": {"Al–As": [2.39, 2.56], "As–As": [2.51, 2.51]}, "least_and_greatest_bond_angle_deg": [94, 133]}, "at_the_core": {"ang_from_the_core's_middle": 4.5, "side": "away from the extra half-plane (stretched)", "clean_site's_Voronoi_volume_percent_over_the_crystal's": 5.1, "clean_site's_neighbours": {"As": 4}, "electron's_potential_energy_at_the_clean_site_over_the_far_atoms'_eV": -0.59, "nearest_atoms": "4 As at 2.34–2.45 Å", "ang_off_its_site": 0.29, "host_atoms_that_moved_over_0.3_bonds": 4, "Lowdin_charge_e": 0.37, "moment_added_to_the_cell_muB": 0.0, "charge_correction_eV": 0.07, "atoms": ["Si 0.00 0.00 0.00", "As -1.21 -0.77 -1.85", "As -1.07 -0.80 1.93", "As 2.28 -0.75 0.24", "As -0.49 2.40 0.11", "Al 1.81 3.33 0.15", "Al -0.85 -3.21 -1.87", "Al 3.37 0.09 -1.79", "Al -0.07 -0.03 -3.93", "Al -0.04 0.08 3.96", "Al -0.84 -3.31 2.07", "Al 3.38 0.10 2.26", "Al -1.85 3.10 -1.91", "Al -3.37 0.09 2.32", "Al 2.54 -3.25 0.16", "As 0.30 -4.13 0.09", "Al -1.73 3.30 2.13", "As 2.96 2.52 -1.87"]}, "in_the_perfect_crystal": {"nearest_atoms": "4 As at 2.39–2.40 Å", "ang_off_its_site": 0.0, "host_atoms_that_moved_over_0.3_bonds": 0, "Lowdin_charge_e": 0.41, "moment_added_to_the_cell_muB": 0.0, "charge_correction_eV": 0.07, "atoms": ["Si 0.00 0.00 0.00", "As -2.26 -0.80 0.00", "As 0.00 2.39 0.00", "As 1.13 -0.80 1.96", "As 1.13 -0.80 -1.96", "Al -1.17 3.26 -2.03", "Al -3.47 0.02 -2.03", "Al -3.47 0.02 2.03", "Al 3.49 0.02 1.99", "Al -1.17 3.26 2.03", "Al 3.49 0.02 -1.99", "Al 1.15 -3.30 1.99", "Al 1.15 -3.30 -1.99", "Al -2.29 -3.30 0.00", "Al 2.35 3.26 0.00", "Al -0.03 0.02 -4.02", "Al -0.03 0.02 4.02"]}}, "notes_on_the_results": {"doubts": ["Atoms over two bonds from the defect moved by up to 1.4 Å, so the core has shifted or been rebuilt, and the value holds for one defect in each 16 Å of line."]}, "run_times": ["r²SCAN relaxation of the host alone in the dipole's cell, with a search for lower electronic states, in our DFT code (576 atoms): 30 s on one H100.", "a search of a defect's sites and shapes, with the learned potential PET-MAD, 2 runs (576 atoms): 170 to 209 s each on 16 vCPUs (AMD EPYC, Intel Xeon).", "r²SCAN relaxation of the defect in the dipole's cell, with a search for lower electronic states, in our DFT code, 71 runs (576 atoms): 26 to 266 s each on one H100.", "relaxations with a learned potential, and not DFT, 9 runs (576 atoms): 5 to 21 s each on one shared H100.", "r²SCAN relaxation of the host after the guest has left, in the dipole's cell, with a search for lower electronic states, in our DFT code, 6 runs (576 atoms): 42 to 282 s each on one H100.", "HSE06 single point of the defect in the dipole's cell, with a search for lower electronic states, in our DFT code, 4 runs (576 atoms): 49 to 52 s each on one H100.", "HSE06 single point of the host alone in the dipole's cell, with a search for lower electronic states, in our DFT code (576 atoms): 49 s on one H100.", "r²SCAN relaxation of carriers that the clean core traps, in the dipole's cell, with a search for lower electronic states, in our DFT code, 2 runs (576 atoms): 32 to 213 s each on one H100.", "HSE06 single point of carriers that the clean core traps, in the dipole's cell, with a search for lower electronic states, in our DFT code (576 atoms): 50 s on one H100.", "dielectric-dependent r²SCAN hybrid single point of the defect in the dipole's cell, with a search for lower electronic states, in our DFT code (576 atoms): 69 s on one H100.", "dielectric-dependent r²SCAN hybrid single point of the host alone in the dipole's cell, with a search for lower electronic states, in our DFT code (576 atoms): 77 s on one H100.", "r²SCAN relaxation of the host alone in the perfect supercell, with a search for lower electronic states, in our DFT code (576 atoms): 24 s on one H100.", "r²SCAN relaxation of the defect in the perfect supercell, with a search for lower electronic states, in our DFT code, 10 runs (576 atoms): 27 to 70 s each on one H100.", "HSE06 single point of the defect in the perfect supercell, with a search for lower electronic states, in our DFT code, 2 runs (576 atoms): 47 to 50 s each on one H100.", "HSE06 single point of the host alone in the perfect supercell, with a search for lower electronic states, in our DFT code (576 atoms): 50 s on one H100.", "dielectric-dependent r²SCAN hybrid single point of the defect in the perfect supercell, with a search for lower electronic states, in our DFT code (576 atoms): 68 s on one H100.", "dielectric-dependent r²SCAN hybrid single point of the host alone in the perfect supercell, with a search for lower electronic states, in our DFT code (576 atoms): 72 s on one H100."]}